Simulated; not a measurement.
{"formula": "AlSbO3", "space_group": "P2_12_12_1", "property": "band gap under pressure", "method": {"name": "r²SCAN+rVV10, from cells of slightly less and more volume with the shape and atoms relaxed, at 0 K", "program": "dft", "known_error": "In our tests of r²SCAN on nine mostly stiff crystals without moments, the gap's dE/d ln V was on average 1.0 eV from the measured one and its dE/dP 7 meV per GPa, though a soft crystal's error per GPa can be many times that."}, "notes": ["Its molecules, chains or layers are only weakly bound to one another, so the modulus, and any slope per GPa, is rough.", "The slopes leave out spin–orbit coupling, which can change them.", "The remaining notes are on the crystal's structure and ground state.", "The gap in r²SCAN+rVV10 is typically 20 to 30% too narrow, by our tests."], "caution": "Some of these results are doubtful; see the notes after them.", "structure": {"cell": {"a": 5.025, "b": 5.39, "c": 11.162}, "sites": [["Al", "4a", 0.2439, 0.0819, 0.4885], ["Sb", "4a", 0.2455, 0.4346, 0.191], ["O", "4a", 0.0943, 0.6511, 0.0495], ["O", "4a", 0.1058, 0.9606, 0.8482], ["O", "4a", 0.234, 0.1518, 0.0906]], "relaxed_in": "r²SCAN+rVV10", "starting_structure": "a calculated one from the Materials Project"}, "values": {"gap_slope_with_pressure_meV_per_GPa": -19.3, "gap_slope_with_log_volume_eV": 0.57, "least_direct_gap_slope_with_log_volume_eV": 1.04, "hydrostatic_bulk_modulus_GPa": 29.7}, "ground_state": {"method": "r²SCAN+rVV10", "program": "dft", "energy_above_hull_meV_per_atom": 117, "band_gap_eV": 4.36, "band_gap_with_spin_orbit_eV": 4.34, "magnetic_order": "none"}, "notes_on_the_results": {"notes": ["With 2% less and more volume (steps of 0.02 in ln V), and the shape and atoms relaxed, the pressure changes by +0.65 and −0.54 GPa, which is a bulk modulus of 29.7 GPa. Each 1% of volume changes a by 0.01%, b by 0.16% and c by 0.83%.", "The r²SCAN+rVV10 gap changes by −12 meV when squeezed and by +11 meV when stretched, so dE/d ln V is 0.57 eV and dE/dP is −19.3 meV per GPa.", "The least direct gap changes by −20 meV when squeezed and by +22 meV when stretched, so its dE/d ln V is 1.04 eV and its dE/dP is −35.0 meV per GPa.", "A slope of under 1 eV in the volume is within the method's error, so even its sign is unsure.", "The remaining notes are on the crystal's structure and ground state.", "The crystal's relaxation began in space group P2_1 with 20 atoms in the primitive cell, and ended within 0.03 Å of the higher symmetry of space group P2_12_12_1.", "Another structure of this formula, one from Alexandria in space group R-3, lies 116 meV per atom below the crystal."]}, "run_times": {"this_property": ["r²SCAN+rVV10 relaxation in a fixed cell, 9 runs (20 atoms, 128 k-points): from 20 s (1 step) to 76 s (6 steps) on 16 vCPUs, summing to 7.2 min.", "r²SCAN+rVV10 single point with band energies, 3 runs (20 atoms, 36 k-points, bands at 30 k-points): 11 to 15 s each on 16 vCPUs (Intel Xeon), summing to 38 s.", "Together these used 2.1 vCPU-hours."]}}